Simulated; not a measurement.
{"formula": "CuMgZnF6", "space_group": "P4_2nm", "property": "surface energy and band edges", "of": {"face": "(0 0 1)", "terminations": ["ZnF2, with MgF2 at 1.53 Å beneath it as cut", "CuF2, with MgF2 at 1.57 Å beneath it as cut"]}, "method": {"name": "r²SCAN on a slab, with HSE06 for the band edges that are marked so", "program": "dft", "known_error": "Magnets with a gap are untested, and on ten faces of other crystals ionisation energies were on average 0.8 eV too low in r²SCAN and 0.4 eV off in HSE06, and up to 1.7 and 1.1 too low."}, "notes": ["The slab was started in the crystal's magnetic order, and no other was tried at the face.", "The band edges are the crystal's own, and leave out the face's states in the gap, which either side may hold.", "The moments are sizes, for each element's outermost atoms, however deep those lie. Each is within a sphere whose radius is about 0.4 of its atom's shortest bond, so a change in that bond at the face changes the value by that alone.", "The cut breaks 9.5 Cu–F (2.08 Å) and 9.5 Zn–F (2.10 Å) bonds per nm², for the two new faces together.", "The slab's two sides differ, so its energy and stress are their means, and any pair of numbers is in the order of the terminations.", "The slab's atoms weren't shaken in DFT, so any distortion that orders the orbitals at the face may have been missed. In our tests with a U on six faces whose ions have a choice of orbitals, shaking lowered two surface energies, by 12 and 23%.", "The slab is bare and stoichiometric. A learned potential (PET-OMat) chose its cut and starting positions, from which r²SCAN relaxed it, with its middle held. A reconstruction may have been missed.", "The remaining notes are on the crystal's structure and ground state.", "r²SCAN can choose the wrong magnetic order, or give one to a crystal that really has none."], "caution": "Some of these results are doubtful; see the notes after them.", "values": {"mean_surface_energy_J_per_m2": 0.76, "ionisation_energy_eV": [6.23, 5.94], "electron_affinity_eV": [5.12, 4.82], "ionisation_energy_hse06_eV": [8.08, 7.7], "electron_affinity_hse06_eV": [3.6, 3.22], "empty_surface_states_below_conduction_bottom_eV": 0.52, "mean_tensile_surface_stress_averaged_over_directions_N_per_m": 0.2, "outer_atoms_move_out_from_slab_middle_A": [{"Zn": -0.19, "F": 0.06}, {"F": -0.02, "Cu": -0.17}], "moment_within_spheres_of_topmost_atoms_μB": [{"Cu": 0.79}, {"Cu": 0.72}], "their_moment_within_spheres_in_the_crystal_μB": [{"Cu": 0.8}, {"Cu": 0.8}]}, "structure": {"cell": {"a": 4.6, "c": 9.493}, "sites": [["Cu", "2a", 0, 0, 0], ["Mg", "2a", 0, 0, 0.3331], ["Zn", "2a", 0, 0, 0.669], ["F", "4c", 0.1977, 0.1977, 0.1724], ["F", "4c", 0.2041, 0.2041, 0.4975], ["F", "4c", 0.2021, 0.2021, 0.8322]], "relaxed_in": "r²SCAN", "starting_structure": "a calculated one from the Alexandria database", "slab": {"atoms": 108, "thickness_A": 28.5, "surface_cell": {"a": 4.6, "b": 9.2, "gamma": 90.0}}}, "ground_state": {"method": "r²SCAN", "program": "dft", "energy_above_hull_meV_per_atom": 24, "magnetic_order": "antiferromagnetic"}, "notes_on_the_results": {"notes": ["Relaxed in a learned potential, the crystal itself gains a little by distorting, which may have lowered this surface energy by up to 0.03 J/m².", "The remaining notes are on the crystal's structure and ground state.", "Without a U, the gap in r²SCAN of a compound with moments on an open d shell can be several times too narrow."]}, "run_times": {"this_property": ["The learned potential PET-OMat, first guess at the structure, which DFT may not use (36 atoms): 7 s on 4 vCPUs (Intel Xeon).", "The learned potential PET-OMat, screening and relaxations of candidate slabs, 5 runs: from 10 s (at most 96 atoms) to 11 min (at most 200 atoms, 8 faces) on 16 vCPUs, summing to 17 min.", "r²SCAN relaxation in a fixed cell, 6 runs (spin-polarised, cell with vacuum): from 28 s (72 atoms, 8 k-points, 5 steps) to 8.6 min (180 atoms, 9 k-points, 6 steps) on 16 vCPUs, summing to 17 min.", "r²SCAN single point, 16 runs (spin-polarised): from 11 s (36 atoms, 45 k-points) to 6.6 min (180 atoms, 12 k-points, cell with vacuum) on 16 vCPUs, summing to 26 min.", "r²SCAN single point with band energies, 4 runs (spin-polarised): from 65 s (36 atoms, 45 k-points, bands at 1 k-point) to 12 min (180 atoms, 12 k-points, bands at 12 k-points, cell with vacuum) on 16 vCPUs, summing to 22 min.", "HSE06 single point with band energies (36 atoms, 45 k-points, bands at 5 k-points, spin-polarised): 76 s on 32 vCPUs (AMD EPYC).", "HSE06 single point, 3 runs (spin-polarised, cell with vacuum): from 5.4 min (72 atoms, 6 k-points) to 7.7 min (72 atoms, 8 k-points) on 16 vCPUs, summing to 19 min.", "Together these used 28 vCPU-hours.", "These runs were for 3 cuts of its faces together."]}}